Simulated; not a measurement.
{"formula": "Sr3LaCu4O8", "space_group": "Pmc2_1", "property": "Bader charges", "method": {"name": "r²SCAN+U (U = 3 eV on Cu), with Bader's analysis of the density", "program": "our DFT code", "known_error": "In our tests on over 100 crystals, our DFT code's and VASP's mean charges of an element differed by 0.01 e in the median, and by about 0.3 e at most, in perchlorates, where our DFT code's match a calculation with all the electrons."}, "notes": ["Sites are numbered by element in the order of the structure's list, and are given only where an element's atoms differ by 0.05 e or more.", "A Bader charge is not an oxidation state: in a salt it's usually smaller, and in an alloy it also counts how the atoms share the space.", "Our own script averages the atoms' charges, and gives any maximum of the density on a bond between two like atoms of a non-metal or metalloid to those atoms.", "The remaining notes are on the crystal's structure and ground state.", "In our tests on ten oxides and oxychlorides of divalent Cu, the gap in r²SCAN with a U missed measured ones by 0.4 eV on average, and was from 1.0 too narrow to 0.4 too wide.", "r²SCAN+U can choose the wrong magnetic order, or give one to a crystal that really has none."], "values": {"mean_charges_e": {"Sr": 1.59, "La": 2.1, "Cu": 0.88, "O": -1.3}, "charges_of_unlike_sites_e": {"Cu1": 1.09, "Cu2": 0.42, "Cu3": 0.93, "Cu4": 1.08, "O1": -1.27, "O2": -1.29, "O3": -1.29, "O4": -1.35, "O5": -1.27, "O6": -1.29, "O7": -1.34, "O8": -1.27}, "mean_basin_volumes_Å3": {"Sr": 16.4, "La": 17.9, "Cu": 12.8, "O": 13.0}}, "structure": {"cell": {"a": 3.655, "b": 10.967, "c": 11.083}, "sites": [["Sr", "2a", 0, 0.0047, 0], ["Sr", "2a", 0, 0.2195, 0.27], ["Sr", "2a", 0, 0.489, 0.0626], ["La", "2a", 0, 0.284, 0.7924], ["Cu", "2b", 0.5, 0.0339, 0.7454], ["Cu", "2b", 0.5, 0.2482, 0.5291], ["Cu", "2b", 0.5, 0.2474, 0.0328], ["Cu", "2b", 0.5, 0.4656, 0.3108], ["O", "2a", 0, 0.07, 0.7217], ["O", "2a", 0, 0.463, 0.3254], ["O", "2b", 0.5, 0.106, 0.1325], ["O", "2b", 0.5, 0.1357, 0.4111], ["O", "2b", 0.5, 0.1514, 0.8861], ["O", "2b", 0.5, 0.3543, 0.1688], ["O", "2b", 0.5, 0.357, 0.6529], ["O", "2b", 0.5, 0.3859, 0.9253]], "relaxed_in": "r²SCAN+U (U = 3 eV on Cu)", "starting_structure": "a calculated one from the Materials Project"}, "ground_state": {"method": "r²SCAN+U", "program": "our DFT code", "energy_above_hull_meV_per_atom": 22, "magnetic_order": "antiferromagnetic"}, "run_times": {"this_property": ["Our DFT code, r²SCAN+U single point with Bader charges (64 atoms, 54 k-points, spin-polarised): 4.6 min on 16 vCPUs (AMD EPYC)."]}}